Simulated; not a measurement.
{"formula": "PaCl4F", "space_group": "I4/m", "property": "relaxed structure and formation energy", "method": {"name": "r²SCAN+rVV10", "program": "dft", "known_error": "On compounds of Pa to Cm in our tests, with or without rVV10, it missed over 50 measured formation enthalpies by 0.07 to 0.08 eV per atom and 147 volumes by 2.2% on average. Its competing phases and elements may have used any of our builds. Put on one zero, their energies agreed within 0.13 meV per atom in nine of ten, but about one magnetic run in fifty ended in another state."}, "notes": ["The values with spin–orbit coupling rest on a further run, with no atom moved. All the others leave it out. With Pa to Cm we haven't tested the coupling's effect on the formation energy against measurement, and it can differ much between functionals and between programs.", "The hull is built from a list of measured and predicted phases of these elements, in the same method. Most of those were relaxed by a learned potential and then loosely by DFT, which in a few left the potential's cell as it was.", "In our tests the cohesive energies of Th to Cm missed by up to 1 eV per atom.", "The formation energy is relative to tetragonal Pa, Cl₂ molecules and F₂ molecules.", "Our list of phases has no other structure of this formula, so none was compared.", "Few compounds of Pa have been made, so a missing competing phase is likelier than usual.", "Protactinium has no stable isotope, so this crystal is radioactive.", "Where empty 5f levels set the gap, that in r²SCAN+rVV10 can be far narrower than a hybrid functional's, and we haven't tested it against measurement.", "With spin–orbit coupling a gap in r²SCAN+rVV10 is usually too narrow, so it needn't be nearer the real one than the gap without."], "structure": {"cell": {"a": 8.584, "c": 4.516}, "sites": [["Pa", "2a", 0, 0, 0], ["Cl", "8h", 0.0797, 0.2799, 0], ["F", "2b", 0, 0, 0.5]], "relaxed_in": "r²SCAN+rVV10", "before_relaxation": {"source": "a calculated one from the Alexandria database", "space_group": "I4/m", "cell": {"a": 9.616, "c": 4.558}, "sites": [["Pa", "2a", 0, 0, 0], ["Cl", "8h", 0.0601, 0.2535, 0], ["F", "2b", 0, 0, 0.5]]}}, "values": {"formation_energy_eV_per_atom": -2.512, "energy_above_hull_meV_per_atom": 23, "cohesive_energy_eV_per_atom": 4.68, "band_gap_eV": 2.64, "gap_is_direct": false, "least_direct_gap_eV": 2.68, "density_g_per_cm3": 3.91, "volume_Å3_per_atom": 27.73, "magnetic_order": "none", "formation_energy_with_spin_orbit_eV_per_atom": -2.525, "band_gap_with_spin_orbit_eV": 2.46, "least_direct_gap_with_spin_orbit_eV": 2.55, "dimensions_of_bonding": 1, "is_polar": false, "nearest_neighbours_Å": {"Pa–F": 2.26, "Pa–Cl": 2.5}, "neighbours": {"Pa": "2 F at 2.26 Å (180° apart) and 4 Cl at 2.50 Å [PaF₂Cl₄ octahedron]", "Cl": "1 Pa at 2.50 Å", "F": "2 Pa at 2.26 Å (180° apart)"}, "lowest_mixture_of_other_formulas": [{"formula": "PaCl5", "space_group": "C2/c", "share_of_atoms": 0.8, "formation_energy_eV_per_atom": -2.158, "structure_is_from": "the Materials Project"}, {"formula": "PaF5", "space_group": "I-42d", "share_of_atoms": 0.2, "formation_energy_eV_per_atom": -4.044, "structure_is_from": "our own calculations"}], "energy_above_that_mixture_meV_per_atom": 23}, "notes_on_the_results": {"notes": ["DFT reaches this structure both by itself and after a learned potential has taken the relaxation's first steps. No distortion of lower symmetry was looked for, except any that an order of spins or orbitals brings, so the crystal may be unstable against one.", "Through its 4 Cl and 2 F, Pa shares corners with 2 Pa (Pa–F–Pa 180°).", "The strongest bonds, judged by their lengths, form chains, and the shortest contact between those is Cl–Cl at 3.63 Å.", "No moments survive from a start with parallel spins.", "The band gap is indirect, from a point near k = (0.03, 0.64, 0) to the zone-boundary point k = (0.5, 0, 0.5). The least direct gap lies at a point near k = (0.03, 0.64, 0). Here k is in the reciprocal axes of the conventional cell."]}, "run_times": {"relaxation_and_ground_state": ["The learned potential PET-MAD, first guess at the structure, which DFT may not use (6 atoms): 10 s on 4 vCPUs (AMD EPYC).", "r²SCAN+rVV10 single point, 3 runs (6 atoms): from 5 s (45 k-points) to 9 s (45 k-points, spin-polarised) on 4 vCPUs (AMD EPYC), summing to 21 s.", "r²SCAN+rVV10 relaxation, 3 runs (6 atoms): from 7 s (45 k-points, 2 steps) to 10 s (24 k-points, 6 steps) on 4 vCPUs (AMD EPYC), summing to 27 s.", "r²SCAN+rVV10 relaxation (6 atoms, 256 k-points, 2 steps): 7 s on 16 vCPUs (AMD EPYC).", "r²SCAN+rVV10 single point with band energies, 3 runs (6 atoms, 81 k-points): from 8 s (bands at 26 k-points) to 10 s (bands at 61 k-points) on 4 vCPUs (AMD EPYC), summing to 27 s.", "r²SCAN+rVV10+SOC single point with band energies (6 atoms, 45 k-points, bands at 11 k-points): 8 s on 4 vCPUs (AMD EPYC).", "r²SCAN+rVV10+SOC single point with band energies (6 atoms, 45 k-points, with a search for the band edges over many further k-points): 7 s on 16 vCPUs (AMD EPYC).", "Together these used 9.9 vCPU-minutes."]}}